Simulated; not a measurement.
{"formula": "Ba4Se3S", "space_group": "R-3m", "property": "Seebeck coefficient against doping and temperature", "of": {"carriers": "electrons"}, "method": {"name": "Boltzmann equation at a constant relaxation time, on HSE06's bands with spin–orbit coupling, as our own script fitted them to its levels and r²SCAN's", "program": "The DFT code and BoltzTraP2 26.3.1", "known_error": "In our only tests with gaps over 1 eV in r²SCAN, on three oxides and TiCoSb, whose gaps reach 2.2 eV, it fell short of all 14 measured coefficients, typically by a third. Our checks add no k-points between the lines that a note describes, so a value can occasionally be off by several times what they show, above all where many bands cross near an edge, as in a supercell."}, "notes": ["Each mass is that of one parabolic band with as many electrons and the same conductivity or Seebeck coefficient.", "The values without an axis are for grains of all orientations side by side.", "While one sign of carrier conducts, the coefficient depends on how the relaxation time changes with energy, and not on its length. The second set of values has scattering in proportion to the density of states, which in doped crystals missed measurements by more, nearly always falling short, and sometimes had the wrong sign.", "The highest power factor is sought among the dopings of 10¹⁷ to 10²¹ per cm³ that give the coefficient the carriers' own sign, and leave the Fermi level within 0.5 eV of the gap.", "Doping only moves the Fermi level in the static crystal's bands, which is crude at 10²¹ per cm³. Phonon drag and polarons are left out, and whether the crystal can be so doped or so heated isn't calculated.", "The remaining notes are on the crystal's structure and ground state.", "The gap in r²SCAN+rVV10 is typically 20 to 30% too narrow, by our tests."], "values": {"net_doping_per_cm3": [1e+18, 1e+19, 1e+20, 1e+21], "seebeck_coefficient_microvolt_per_K": {"300 K": [-495, -300, -124, -26], "600 K": [-585, -387, -198, -57], "900 K": [-636, -439, -245, -85]}, "seebeck_coefficient_with_scattering_by_density_of_states_microvolt_per_K": {"300 K": [-451, -257, -92, -13], "600 K": [-539, -342, -158, -33], "900 K": [-590, -393, -202, -54]}, "seebeck_coefficient_by_axis_microvolt_per_K": {"a": {"300 K": [-495, -300, -124, -30], "600 K": [-585, -388, -199, -60], "900 K": [-638, -440, -247, -88]}, "c": {"300 K": [-495, -299, -124, -17], "600 K": [-584, -386, -196, -49], "900 K": [-633, -435, -241, -79]}}, "conductivity_over_relaxation_time_1e18_per_ohm_m_s": {"300 K": [0.067, 0.67, 6.6, 60], "600 K": [0.066, 0.66, 6.5, 59], "900 K": [0.064, 0.64, 6.4, 58]}, "conductivity_over_relaxation_time_by_axis_1e18_per_ohm_m_s": {"a": {"300 K": [0.068, 0.67, 6.7, 61], "600 K": [0.066, 0.66, 6.5, 61], "900 K": [0.065, 0.65, 6.4, 60]}, "c": {"300 K": [0.067, 0.67, 6.6, 57], "600 K": [0.066, 0.66, 6.5, 55], "900 K": [0.063, 0.63, 6.3, 54]}}, "fermi_level_above_the_conduction_band_bottom_eV": {"300 K": [-0.08, -0.02, 0.07, 0.34], "600 K": [-0.22, -0.1, 0.04, 0.34], "900 K": [-0.38, -0.2, -0.01, 0.32]}, "conductivity_mass_in_electron_masses": {"300 K": [0.42, 0.42, 0.42, 0.47], "600 K": [0.43, 0.43, 0.43, 0.48], "900 K": [0.44, 0.44, 0.44, 0.49]}, "seebeck_mass_in_electron_masses": {"300 K": [1.0, 1.0, 1.0, 0.86], "600 K": [1.0, 1.0, 1.0, 0.96], "900 K": [1.0, 1.0, 1.0, 1.0]}, "highest_power_factor_over_relaxation_time_1e10_W_per_m_K2_s": {"300 K": 10, "600 K": 28, "900 K": 48}, "doping_at_that_power_factor_per_cm3": {"300 K": 9e+19, "600 K": 2e+20, "900 K": 4e+20}, "seebeck_coefficient_at_that_power_factor_microvolt_per_K": {"300 K": -132, "600 K": -137, "900 K": -146}, "gap_of_these_bands_eV": 2.7}, "structure": {"cell": {"a": 4.633, "c": 45.418}, "sites": [["Ba", "6c", 0, 0, 0.127], ["Ba", "6c", 0, 0, 0.3757], ["Se", "3a", 0, 0, 0], ["Se", "6c", 0, 0, 0.2487], ["S", "3b", 0, 0, 0.5]], "relaxed_in": "r²SCAN+rVV10", "starting_structure": "a guess, made by putting other elements into another crystal's structure, and relaxing or resizing it with learned potentials"}, "ground_state": {"method": "r²SCAN+rVV10", "program": "dft", "energy_above_hull_meV_per_atom": 3, "magnetic_order": "none"}, "notes_on_the_results": {"notes": ["The bands are r²SCAN's, corrected by a fit to HSE06's own levels at 40 k-points. Near the edges the fit misses a point that is left out of it by about 2 meV, on average.", "The bands have a gap of 2.70 eV, against a gap of 2.25 eV in r²SCAN with spin–orbit coupling.", "The sums count the calculated bands' states within 1.2 eV of the band edges, with BoltzTraP2's limit on the Fermi function's argument (fd._FD_XMAX) set to 60. For the second set, our script finds the mean squared velocity at each energy in bins of 0.005 meV, on up to eight randomly shifted k-meshes.", "BoltzTraP2 interpolated the bands from 673 k-points that symmetry leaves distinct, and misses further points near the edges by about 1 meV. The crystal's lattice planes lie up to 15.1 Å apart, so each k-point near a band edge was put on a line of 16 across the zone, at right angles to those planes. As a check, the sums were repeated with lines of half as many, and with a Fourier series that is smoother from one line to the next, each time with other random shifts. That changes the given tables of Seebeck coefficients and conductivities by 5% or less, with a coefficient's size taken as at least 86 μV/K and at most 500."]}, "run_times": {"this_property": ["r²SCAN single point, 2 runs (8 atoms): 6 s (49 k-points) and 10 s (128 k-points) on 4 vCPUs (AMD EPYC).", "r²SCAN single point with band energies, 2 runs (8 atoms, 49 k-points): 8 s (bands at 9 k-points) and 12 s (bands at 35 k-points) on 4 vCPUs (AMD EPYC).", "r²SCAN+SOC single point with band energies, 3 runs (8 atoms, 49 k-points): from 11 s (bands at 20 k-points) to 37 s (bands at 129 k-points) on 16 vCPUs (AMD EPYC), summing to 72 s.", "r²SCAN+SOC single point with band energies, 2 runs (8 atoms, 49 k-points): 15 s (bands at 6 k-points) and 18 s (bands at 4 k-points) on 4 vCPUs (AMD EPYC).", "Gaussian-process model of a hybrid's correction to the bands, 3 runs: 1 to 2 s each on 4 vCPUs (AMD EPYC), summing to 5 s.", "HSE06+SOC single point with band energies, 2 runs (8 atoms, 16 k-points, light settings): 2.2 min (bands at 16 k-points) and 3.2 min (bands at 20 k-points) on 16 vCPUs (AMD EPYC).", "r²SCAN+SOC single point with band energies, 4 runs (8 atoms, 49 k-points, bands at 115 k-points): 30 to 99 s each on 16 vCPUs (Intel Xeon), summing to 4.3 min.", "BoltzTraP2, band interpolation and Boltzmann transport, 3 runs (8 atoms, 10 bands): from 19 s (341 irreducible k-points) to 30 s (673 irreducible k-points) on 4 vCPUs (Intel Xeon), summing to 79 s.", "Together these used 3.1 vCPU-hours."]}}